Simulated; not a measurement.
{"formula": "Co5Ni6Rh", "space_group": "Cmmm", "property": "electric field gradients and quadrupole couplings", "method": {"name": "r²SCAN", "program": "our DFT code", "known_error": "In our tests on 74 crystals, none a known magnet or with a U, 83 quadrupole couplings lay typically 10% from the measured ones, but small ones can be far off, and in four salts with nearly degenerate d orbitals Fe's Mössbauer splittings were mostly 1.6 to 3 times too large."}, "notes": ["The gradients are for atoms at rest. Vzz is the tensor's principal value of largest size. A coupling is the size of eQVzz/h, for the isotope's tabulated quadrupole moment Q (Stone, IAEA, INDC(NDS)-0833, 2021). A site's number counts its element's sites in the structure's order.", "The gradients are those of the magnetic state, whose order, uneven filling of the orbitals or slight distortion can give a site a gradient or an asymmetry that the structure's symmetry forbids. Where it makes a site's atoms differ, the largest is given. An NQR line leaves out the hyperfine field of that order, which would split it.", "The remaining notes are on the crystal's structure and ground state.", "r²SCAN puts the magnetic metals Cr, Fe and Co too low in energy beside many of their compounds, so one that has been made can seem unstable, most of all where that element is among its competing phases.", "r²SCAN can give a metal moments that are too large, or that the real one lacks, and can choose the wrong order."], "caution": "Some of these results are doubtful; see the notes after them.", "values": {"sites": {"Co1": {"Vzz_1e21_V_per_m2": -2.16, "asymmetry": 0.27, "Vzz_axis": "along c", "isotope": "59Co", "quadrupole_coupling_size_MHz": 21.9, "highest_NQR_line_MHz": 4.66}, "Co2": {"Vzz_1e21_V_per_m2": -3.46, "asymmetry": 0.08, "Vzz_axis": "along c", "isotope": "59Co", "quadrupole_coupling_size_MHz": 35.1, "highest_NQR_line_MHz": 7.52}, "Co3": {"Vzz_1e21_V_per_m2": -2.29, "asymmetry": 0.08, "Vzz_axis": "along c", "isotope": "59Co", "quadrupole_coupling_size_MHz": 23.3, "highest_NQR_line_MHz": 4.98}, "Ni1": {"Vzz_1e21_V_per_m2": -1.47, "asymmetry": 0.66, "isotope": "61Ni", "quadrupole_coupling_size_MHz": 5.74, "highest_NQR_line_MHz": 3.07}, "Ni2": {"Vzz_1e21_V_per_m2": -1.33, "asymmetry": 0.3, "isotope": "61Ni", "quadrupole_coupling_size_MHz": 5.22, "highest_NQR_line_MHz": 2.65}, "Rh": {"Vzz_1e21_V_per_m2": -2.19, "asymmetry": 0.32}}}, "structure": {"cell": {"a": 3.48, "b": 10.431, "c": 7.25}, "sites": [["Co", "2a", 0, 0, 0], ["Co", "4i", 0, 0.3339, 0], ["Co", "4j", 0, 0.3281, 0.5], ["Ni", "4l", 0, 0.5, 0.2438], ["Ni", "8n", 0, 0.168, 0.2457], ["Rh", "2d", 0, 0, 0.5]], "relaxed_in": "r²SCAN", "starting_structure": "a calculated one from the Alexandria database"}, "ground_state": {"method": "r²SCAN", "program": "our DFT code", "energy_above_hull_meV_per_atom": 12, "magnetic_order": "ferromagnetic"}, "notes_on_the_results": {"notes": ["By Löwdin's projections, Co1's d orbitals hold 7.74 electrons, and dxy + dx²−y² − (dxz + dyz)/2 − dz² is −0.08, with z along the axis of Vzz; Co2's d orbitals hold 7.72 electrons, and dxy + dx²−y² − (dxz + dyz)/2 − dz² is −0.12, with z along the axis of Vzz; Co3's d orbitals hold 7.69 electrons, and dxy + dx²−y² − (dxz + dyz)/2 − dz² is −0.13, with z along the axis of Vzz. These counts move charge from anions to cations, so they compare only between sites with like neighbours, and to about 0.03 electron. A positive imbalance makes Vzz more positive, but uneven p orbitals, which aren't counted, often outweigh it.", "The gradient at Ni1 and Ni2 is less sure than the known error says. In our repeats of gradients over 0.3 × 10²¹ V/m² that passed our other checks, our DFT code's and VASP's sizes differed by over a quarter at 17 of 48 sites of Ni and 12 of 44 of Ir, against 4% of all others.", "At Ni1, Ni2 and Rh, a coarser mesh of k-points may change the gradient by up to a quarter, or by 0.04 × 10²¹ V/m² where it is small.", "The remaining notes are on the crystal's structure and ground state.", "The ground state leaves out spin–orbit coupling, which is strong on Rh, and can change or remove the moments, and with them the order and any gap."]}, "run_times": {"this_property": ["Our DFT code, r²SCAN single point with electric field gradients, 2 runs (12 atoms, spin-polarised): 50 s (750 k-points) and 2.6 min (1,296 k-points) on 16 vCPUs.", "Our DFT code, r²SCAN single point (12 atoms, 750 k-points, spin-polarised): 2.6 min on 16 vCPUs (Intel Xeon).", "Together these used 97 vCPU-minutes."]}}